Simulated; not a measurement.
{"formula": "YSbS3", "space_group": "P2_1/m", "property": "lattice thermal conductivity", "of": {"temperature_K": 600}, "method": {"name": "the phonons' Boltzmann equation with three-phonon, four-phonon and isotope scattering, and wave-like tunnelling between branches, on forces from r²SCAN+rVV10", "program": "The DFT code, phono3py 4.13 and FourPhonon 1.3, with our own scripts for the force constants", "known_error": "In our test of r²SCAN near 300 K on 7 crystals with such strongly damped phonons, it was typically a factor of 1.4 from the measured value, and mostly too low."}, "notes": ["The crystal is taken as perfectly ordered, and any mixing of its elements on one kind of site, as in a solid solution, would usually lower the conductivity, and greatly if their masses differ widely.", "The conductivity is a mean over directions, for the perfect lattice as it is at 0 K, whether or not that survives to this temperature.", "The force constants were fitted to the forces in 142 randomly displaced supercells, with Born charges found by perturbation theory with r²SCAN.", "The strongest bonds set the cubic forces' share, which says little of a loosely held atom.", "The carriers' medians are weighted by the heat that each mode carries, and that of the free path needn't be the product of the other two. These medians follow whichever modes still carry the heat, so more scattering can raise them.", "Branches are counted from the lowest at each wavevector.", "The phonons' mesh has 945 wavevectors, and a listed mode's share of the heat is that of all its equivalent wavevectors together. The modes nearest Γ also stand for the longer waves that the mesh misses, so their shares, and those of the lowest frequencies, depend on the mesh.", "Tunnelling between branches is in the conductivity, and is left out of the shares of the heat and of the medians.", "Wavevectors q are in the reciprocal axes of the conventional cell.", "The values leave out spin–orbit coupling.", "The remaining notes are on the crystal's structure and ground state.", "Without spin–orbit coupling, a narrow gap in r²SCAN+rVV10 of a compound of Sb, Te, Hg or Tl can be too wide as well as too narrow."], "caution": "Some of these results are doubtful; see the notes after them.", "structure": {"cell": {"a": 7.529, "b": 3.992, "c": 7.664, "beta": 94.54}, "sites": [["Y", "2e", 0.0853, 0.25, 0.241], ["Sb", "2e", 0.4096, 0.25, 0.8234], ["S", "2e", 0.1298, 0.25, 0.6258], ["S", "2e", 0.462, 0.25, 0.3345], ["S", "2e", 0.8115, 0.25, 0.9727]], "relaxed_in": "r²SCAN+rVV10", "starting_structure": "a calculated one from the Alexandria database"}, "values": {"conductivity_W_per_m_K": 1.9, "conductivity_by_axis_W_per_m_K": {"a": 1.7, "b": 2.6, "c": 1.3}, "isotopically_pure_conductivity_W_per_m_K": 1.9, "conductivity_in_100_nm_grains_W_per_m_K": 1.5, "conductivity_by_axis_within_one_100_nm_grain_W_per_m_K": {"a": 1.3, "b": 2.1, "c": 1.1}, "frequency_below_which_heat_is_carried_in_100_nm_grains_cm-1": {"50%": 59, "90%": 168}, "percent_of_heat_by_the_lowest_three_branches_in_100_nm_grains": 58, "lattice_thermal_diffusivity_mm2_per_s": 1.1, "isochoric_heat_capacity_MJ_per_m3_K": 1.77, "heat_carriers": {"median_free_path_nm": 16, "median_speed_km_per_s": 2.4, "median_lifetime_ps": 6.4, "percent_of_heat_capacity_that_carries_half_the_heat": 0.81}, "frequency_below_which_heat_is_carried_cm-1": {"50%": 47, "90%": 144}, "percent_of_heat_by_frequency_cm-1": {"0 to 25": 22, "25 to 50": 32, "50 to 75": 17, "75 to 100": 11, "100 to 125": 6, "125 to 150": 3, "150 to 175": 2, "175 to 200": 2, "200 to 225": 2, "over 225": 4}, "percent_of_heat_by_branch": {"1": 18, "2": 27, "3": 23, "4": 4, "5": 3, "6": 4, "7 to 30": 22}, "modes_that_carry_the_most_heat": [{"branch": 3, "at": "q = (0, 1/15, 0)", "equivalent_wavevectors": 2, "frequency_cm-1": 27, "speed_km_per_s": 4.8, "lifetime_ps": 29, "percent_of_heat": 3.0}, {"branch": 2, "at": "q = (0, 1/15, 0)", "equivalent_wavevectors": 2, "frequency_cm-1": 17, "speed_km_per_s": 3.1, "lifetime_ps": 69, "percent_of_heat": 2.8}, {"branch": 3, "at": "q = (1/9, 1/15, 0)", "equivalent_wavevectors": 4, "frequency_cm-1": 38, "speed_km_per_s": 4.9, "lifetime_ps": 16, "percent_of_heat": 2.8}, {"branch": 3, "at": "q = (1/9, 0, 0)", "equivalent_wavevectors": 2, "frequency_cm-1": 25, "speed_km_per_s": 4.9, "lifetime_ps": 28, "percent_of_heat": 2.5}, {"branch": 2, "at": "q = (1/9, 0, 0)", "equivalent_wavevectors": 2, "frequency_cm-1": 15, "speed_km_per_s": 3.0, "lifetime_ps": 65, "percent_of_heat": 2.1}, {"branch": 3, "at": "q = (0, 1/15, 1/7)", "equivalent_wavevectors": 4, "frequency_cm-1": 39, "speed_km_per_s": 4.5, "lifetime_ps": 12, "percent_of_heat": 1.9}, {"branch": 2, "at": "q = (0, 0, 1/7)", "equivalent_wavevectors": 2, "frequency_cm-1": 17, "speed_km_per_s": 2.7, "lifetime_ps": 53, "percent_of_heat": 1.9}, {"branch": 2, "at": "q = (1/9, 1/15, 0)", "equivalent_wavevectors": 4, "frequency_cm-1": 20, "speed_km_per_s": 2.7, "lifetime_ps": 32, "percent_of_heat": 1.8}], "heat_capacity_weighted_anharmonic_linewidth_percent_of_frequency": 4.1, "cubic_forces_at_classical_thermal_displacements_percent_of_harmonic": 25, "four_phonon_percent_of_heat_carrying_phonons_scattering": 12, "tunnelling_percent_of_conductivity": 14}, "ground_state": {"method": "r²SCAN+rVV10", "program": "dft", "energy_above_hull_meV_per_atom": 32, "magnetic_order": "none"}, "notes_on_the_results": {"notes": ["The conductivity would be 12% higher without four-phonon scattering, and unchanged in the relaxation-time approximation.", "Our own correction for the longest sound waves, which phono3py's mesh samples poorly, gives 11% of the conductivity.", "The grains' walls are taken to scatter every phonon. The conductivity in grains includes 0.27 W/(m K) of tunnelling, which was calculated again with the walls' scattering added to the modes' widths. The values by axis within one grain include tunnelling.", "Tunnelling isn't calculated again for the mean values without four-phonon scattering and with one isotope of each element, but is held at 0.27 W/(m K).", "By the fitted force constants, the lowest optical mode at Γ is 64 cm⁻¹, moving the atoms mostly along b, with 52% of its kinetic energy on Sb, 31% on Y and 16% on S; and the lowest mode of the waves that double the cell, at q = (0, 0, 1/2), is 46 cm⁻¹, moving the atoms mostly along b, with 50% of its kinetic energy on Sb, 26% on Y and 24% on S. A mode can be low because its atoms are heavy, so these shares needn't show which atom is held most loosely.", "At 600 K its phonons are strongly damped. Heat then also shifts their frequencies, which is left out, and can change the value by a third or more.", "A separate calculation of its harmonic spectrum, by frozen waves, found no imaginary mode at its own wavevectors.", "The remaining notes are on the crystal's structure and ground state.", "The crystal's relaxation moved far from the starting structure.", "The crystal's strongest bonds, judged by their lengths, formed layers before its relaxation, and now form a three-dimensional network."]}, "run_times": {"this_property": ["Drawing of randomly displaced supercells: 2 s on 4 vCPUs (Intel Xeon).", "r²SCAN+rVV10 single point, 126 runs: from 6 s (50 atoms, 4 k-points) to 22 s (50 atoms, 18 k-points) on 16 vCPUs (AMD EPYC), summing to 22 min.", "r²SCAN+rVV10 single point, 20 runs (30 atoms): from 12 s to 18 s (both of those: 2×2×2 k-mesh) on 4 vCPUs (AMD EPYC), summing to 5.0 min.", "r²SCAN DFPT permittivity and Born charges with their ground state (10 atoms, 90 k-points, further k-points of its own for the field's response): 24 s on 16 vCPUs (AMD EPYC).", "phono3py and FourPhonon, phonon Boltzmann transport with three-phonon scattering and randomly sampled four-phonon processes, after a fit of force constants to given forces (10 atoms, 945 three-phonon q-points): 5.4 min on 16 vCPUs (AMD EPYC).", "Together these used 7.7 vCPU-hours."]}}